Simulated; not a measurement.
{"formula": "ZrRuP", "space_group": "Pnma", "property": "electric field gradients and quadrupole couplings", "method": {"name": "r²SCAN", "program": "dft", "known_error": "In our tests on 74 crystals, 83 quadrupole couplings of various elements lay typically 10% from the measured ones, and within 25% four times in five, though small ones can be far off."}, "notes": ["The gradients are for atoms at rest. Vzz is the tensor's principal value of largest size. A coupling is the size of eQVzz/h, for the isotope's tabulated quadrupole moment Q (Stone, IAEA, INDC(NDS)-0833, 2021)."], "caution": "Some of these results are doubtful; see the notes after them.", "values": {"sites": {"Zr": {"Vzz_1e21_V_per_m2": -4.69, "asymmetry": 0.15, "isotope": "91Zr", "quadrupole_coupling_size_MHz": 20.0, "highest_NQR_line_MHz": 5.96}, "Ru": {"Vzz_1e21_V_per_m2": 4.18, "asymmetry": 0.17, "Vzz_axis": "towards a neighbouring P", "isotope": "101Ru", "quadrupole_coupling_size_MHz": 46.5, "highest_NQR_line_MHz": 13.9}, "P": {"Vzz_1e21_V_per_m2": 0.77, "asymmetry": 0.49}}}, "structure": {"cell": {"a": 6.452, "b": 3.88, "c": 7.315}, "sites": [["Zr", "4c", 0.0214, 0.25, 0.1821], ["Ru", "4c", 0.1506, 0.25, 0.5609], ["P", "4c", 0.2758, 0.25, 0.8796]], "relaxed_in": "r²SCAN", "starting_structure": "a calculated one from the Materials Project"}, "ground_state": {"method": "r²SCAN", "program": "dft", "energy_above_hull_meV_per_atom": 0, "magnetic_order": "none"}, "notes_on_the_results": {"notes": ["By Löwdin's projections, Ru's d orbitals hold 7.48 electrons, and dxy + dx²−y² − (dxz + dyz)/2 − dz² is +0.10, with z along the axis of Vzz. These counts move charge from anions to cations, so they compare only between sites with like neighbours, and to about 0.03 electron. A positive imbalance makes Vzz more positive, but uneven p orbitals, which aren't counted, often outweigh it.", "At Zr and P, a coarser mesh of k-points may change the gradient by up to a quarter, or by 0.04 × 10²¹ V/m² where it is small.", "The remaining notes are on the crystal's structure and ground state.", "Learned potentials relaxed some other structures of this formula and put them higher, and DFT didn't calculate them, so one may still be lower."]}, "run_times": {"this_property": ["r²SCAN single point with electric field gradients, 2 runs (12 atoms): 4 s (500 k-points) and 8 s (1,008 k-points) on 16 vCPUs (AMD EPYC).", "r²SCAN single point (12 atoms, 500 k-points): 6 s on 16 vCPUs (AMD EPYC).", "Together these used 4.8 vCPU-minutes."]}}